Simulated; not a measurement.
{"formula": "BaCr2O7", "space_group": "C2/c", "property": "effective masses", "method": {"name": "r²SCAN without spin–orbit coupling or phonons, as the bare bands' conductivity masses, averaged over each edge's carriers at 300 K", "program": "The DFT code and BoltzTraP2 26.3.1"}, "notes": ["A carrier's mass is the harmonic mean over directions.", "The distance to the next band is the least at one k-point, among the states within 0.1 eV of the edge.", "A density-of-states mass gives the effective density of states at 300 K, and can lie under the conductivity mass where a band isn't parabolic.", "Coordinates of k are in the reciprocal axes of the conventional cell.", "The remaining notes are on the crystal's structure and ground state.", "In a chromate or an alkali metal's vanadate, the gap in r²SCAN can be too wide, as four were by 15 to 23% in our tests."], "caution": "Some of these results are doubtful; see the notes after them.", "values": {"electron_mass_mₑ": 9.7, "electron_masses_by_direction_mₑ": {"at 5° from the normal to the bc plane": 7.2, "along b": 11, "at 5° from c": 13}, "electron_density_of_states_mass_mₑ": 8.5, "effective_density_of_conduction_states_at_300_K_per_cm3": 6.2e+20, "conduction_bottom_at": "near k = (0.65, 0, 0.43)", "distance_to_the_next_conduction_band_eV": 0.0, "hole_mass_mₑ": 24, "hole_masses_by_direction_mₑ": {"at 9° from [10−1]": 18, "at 21° from the normal to the ab plane": 29, "along b": 30}, "hole_density_of_states_mass_mₑ": 13, "effective_density_of_valence_states_at_300_K_per_cm3": 1.2e+21, "valence_top_at": "near k = (0.83, 0, 0.18)", "distance_to_the_next_valence_band_eV": 0.0}, "structure": {"cell": {"a": 16.26, "b": 16.597, "c": 9.522, "beta": 92.77}, "sites": [["Ba", "4e", 0, 0.0378, 0.25], ["Ba", "4e", 0, 0.4572, 0.25], ["Ba", "8f", 0.2055, 0.2557, 0.2148], ["Cr", "8f", 0.0635, 0.1908, 0.9395], ["Cr", "8f", 0.082, 0.3264, 0.5402], ["Cr", "8f", 0.1712, 0.0796, 0.5009], ["Cr", "8f", 0.1935, 0.4416, 0.9935], ["O", "8f", 0.0257, 0.2465, 0.6073], ["O", "8f", 0.0414, 0.4119, 0.5783], ["O", "8f", 0.0607, 0.1692, 0.1049], ["O", "8f", 0.0653, 0.1107, 0.8476], ["O", "8f", 0.0806, 0.3199, 0.37], ["O", "8f", 0.0961, 0.0227, 0.545], ["O", "8f", 0.1366, 0.1375, 0.3748], ["O", "8f", 0.1372, 0.4021, 0.1121], ["O", "8f", 0.1382, 0.4768, 0.8647], ["O", "8f", 0.1447, 0.245, 0.9197], ["O", "8f", 0.1742, 0.3179, 0.6052], ["O", "8f", 0.2087, 0.1291, 0.633], ["O", "8f", 0.2439, 0.1249, 0.0603], ["O", "8f", 0.2473, 0.0195, 0.4298]], "relaxed_in": "r²SCAN", "starting_structure": "a measured one from the Crystallography Open Database"}, "ground_state": {"method": "r²SCAN", "program": "dft", "energy_above_hull_meV_per_atom": 0, "magnetic_order": "none"}, "notes_on_the_results": {"notes": ["HSE06 puts the valence top at zone-boundary point k = (0, 1, 0), so the holes' masses may differ from these."], "on_the_method": {"known_error": "We have no test on bands as narrow as its electrons' and holes', whose masses depend strongly on the functional, and whose real carriers often hop as small polarons."}}, "run_times": {"this_property": ["r²SCAN single point with band energies, 8 runs (80 atoms, 8 k-points): from 13 s (bands at 2 k-points) to 4.0 min (bands at 160 k-points) on 16 vCPUs (AMD EPYC), summing to 18 min.", "BoltzTraP2, band interpolation and Boltzmann transport (80 atoms, 53 bands, 198 irreducible k-points): 7 s on 4 vCPUs (AMD EPYC).", "Together these used 4.9 vCPU-hours."]}}